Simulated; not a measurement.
{"material": "monolayer WS₂ on Pb(111)", "family": "contacts to monolayer semiconductors", "design": {"channel": "WS2", "contact": "Pb", "face": null}, "system": "monolayer WS₂ on Pb(111)", "channel": "WS₂", "contact": "Pb", "contact_structure": "fcc", "contact_face": "(111)", "method": "One unstrained sheet on a slab of the contact, relaxed in r²SCAN+rVV10 by our DFT code, with 0.1 eV of Gaussian smearing, from a structure that the learned potential PET-MAD had chosen and relaxed. The free sheet's HSE06 band edges, with spin–orbit shifts from r²SCAN in VASP, are placed by the electrostatic potential at the sheet's innermost atoms. The values are the cells' weighted mean.", "check_against_measurements": {"summary": "Against published spectra of 18 monolayers on clean conductors (such as those of Bruix et al.), hole barriers were 0.20 eV off (root mean square, and 0.64 at worst), and the change from one channel to another 0.13 eV off, while three monolayer transistors' electron barriers (Xing et al. and Liu et al.) were 0.16 to 0.63 eV under the calculated ones. The change from one contact to another is much less sure: in those spectra it was 0.23 eV off, no better than predicting no change (0.20), and in devices, mostly of thicker flakes that were calculated as one sheet, it was 0.34 eV off against 0.42, a gain that rests on one laboratory's series, with only 5 of 14 large calculated changes measured at half their size or more. One more measured contact gave no result, as its relaxation didn't settle. A later comparison, with one spectrum each of MoSSe, WSSe, PtTe₂, phosphorene, arsenene and PbI₂ (such as that of Sakano et al.), was worse: their hole barriers were 0.38 eV off (0.73 for phosphorene), and a change of channel 0.41 eV, against 0.73 for predicting none. Beyond those, only the dichalcogenides of Mo and W, PtSe₂, InSe and GaSe were compared. The other properties, the metallic compounds and most of the other contacts weren't.", "properties": {"electron barrier": {"bar": "missed, with an error of 0.23 eV in a change of contact in spectra, against 0.20 for predicting no change, though it met the bar in devices and, over all the spectra, for a change of channel", "least_change_taken_as_resolved": "0.45 eV"}, "hole barrier": {"bar": "missed, with an error of 0.23 eV in a change of contact in spectra, against 0.20 for predicting no change, though it met the bar in devices and, over all the spectra, for a change of channel", "least_change_taken_as_resolved": "0.45 eV"}}, "failed": {"a barrier's change between two contacts, against spectra": "an error in a change of 0.23 eV, against a bar of 0.40 and 0.20 for predicting no change, though it beat that against devices"}}, "limits": "This is an ideal, clean and static contact to an undoped sheet, unlike a metal that is evaporated straight onto one. The free sheet's edges are moved rigidly, which leaves out the contact's screening of the gap and the mixing of their states. Barriers read from transistors can be far lower. Only pure Fe, Co and Ni have spin, and no charge density wave is looked for, though a contact's free top layer can relax into one. The sheet can shift one thin slab's work function by up to about 0.3 eV.", "definitions": "The electron barrier is the sheet's conduction edge less the Fermi level, and the hole barrier the Fermi level less its valence edge. The spacing is between the two facing planes of atoms. The work of separation parts the two without letting either relax.", "free_sheet": {"structure": "2H", "lattice_A": [3.17, 3.17], "ionisation_energy_eV": 5.89, "electron_affinity_eV": 3.823}, "values": {"electron_barrier_eV": 0.415, "hole_barrier_eV": 1.651, "work_function_of_slab_underside_eV": 3.833, "vacuum_level_change_on_adding_sheet_eV": 0.433, "rigid_work_of_separation_J_per_m2": 0.403, "spacing_between_outer_planes_A": 3.325}, "cells": [{"contact_thickness": "4 planes", "contact_strains": [0.0038, 0.0038], "area_A2": 139.2, "weight": 0.5, "values": {"electron_barrier_eV": 0.508, "hole_barrier_eV": 1.558, "work_function_of_slab_underside_eV": 3.98, "vacuum_level_change_on_adding_sheet_eV": 0.377, "rigid_work_of_separation_J_per_m2": 0.376, "spacing_between_outer_planes_A": 3.371}, "largest_force_eV_per_A": 0.03, "structure_from_learned_potential": {"cell_A": [[12.678, 0.0, 0.0], [-6.339, 10.98, 0.0], [0.0, 0.0, 28.909]], "symbols": ["W", "S", "S", "W", "S", "S", "W", "S", "S", "W", "S", "S", "W", "S", "S", "W", "S", "S", "W", "S", "S", "W", "S", "S", "W", "S", "S", "W", "S", "S", "W", "S", "S", "W", "S", "S", "W", "S", "S", "W", "S", "S", "W", "S", "S", "W", "S", "S", "Pb", "Pb", "Pb", "Pb", "Pb", "Pb", "Pb", "Pb", "Pb", "Pb", "Pb", "Pb", "Pb", "Pb", "Pb", "Pb", "Pb", "Pb", "Pb", "Pb", "Pb", "Pb", "Pb", "Pb", "Pb", "Pb", "Pb", "Pb", "Pb", "Pb", "Pb", "Pb", "Pb", "Pb", "Pb", "Pb", "Pb", "Pb", "Pb", "Pb", "Pb", "Pb", "Pb", "Pb", "Pb", "Pb", "Pb", "Pb", "Pb", "Pb", "Pb", "Pb"], "positions_A": [[7.512, 5.948, 20.343], [7.512, 7.778, 21.908], [7.514, 7.777, 18.782], [5.926, 8.69, 20.343], [5.927, 10.522, 21.908], [5.926, 10.52, 18.788], [4.342, 11.438, 20.346], [4.343, 13.271, 21.908], [4.346, 13.268, 18.789], [2.758, 14.185, 20.343], [2.758, 16.015, 21.908], [2.761, 16.015, 18.782], [10.682, 5.949, 20.345], [10.681, 7.779, 21.909], [10.681, 7.779, 18.783], [9.096, 8.693, 20.345], [9.096, 10.524, 21.908], [9.097, 10.521, 18.781], [7.512, 11.437, 20.343], [7.512, 13.268, 21.907], [7.514, 13.267, 18.783], [5.93, 14.185, 20.343], [5.928, 16.015, 21.907], [5.928, 16.015, 18.781], [13.851, 5.95, 20.341], [13.85, 7.779, 21.907], [13.849, 7.78, 18.78], [12.265, 8.695, 20.344], [12.263, 10.525, 21.908], [12.264, 10.524, 18.783], [10.679, 11.439, 20.343], [10.68, 13.269, 21.907], [10.681, 13.268, 18.781], [9.096, 14.184, 20.343], [9.095, 16.015, 21.907], [9.097, 16.013, 18.78], [17.02, 5.947, 20.343], [17.019, 7.778, 21.907], [17.02, 7.776, 18.783], [15.434, 8.693, 20.342], [15.433, 10.524, 21.908], [15.433, 10.526, 18.79], [13.847, 11.441, 20.344], [13.85, 13.27, 21.908], [13.851, 13.271, 18.785], [12.264, 14.185, 20.343], [12.266, 16.014, 21.908], [12.268, 16.014, 18.781], [-0.004, -0.026, 15.572], [3.407, 0.823, 15.554], [0.98, 3.352, 15.572], [-1.429, 5.908, 15.562], [-3.908, 8.411, 15.56], [6.843, 1.685, 15.571], [4.396, 4.215, 15.55], [1.947, 6.758, 15.56], [-0.496, 9.305, 15.562], [10.26, 2.524, 15.574], [7.825, 5.05, 15.556], [5.36, 7.591, 15.563], [2.921, 10.13, 15.576], [4.876, 9.572, 12.783], [-4.389, 10.417, 12.783], [-0.488, 1.971, 12.783], [9.752, 4.504, 12.783], [7.314, 7.038, 12.783], [5.364, 0.282, 12.783], [2.926, 2.815, 12.783], [0.488, 5.349, 12.783], [-1.95, 7.883, 12.783], [8.777, 1.126, 12.783], [6.339, 3.66, 12.783], [3.901, 6.194, 12.783], [1.463, 8.727, 12.783], [3.413, 8.164, 9.737], [6.827, 9.009, 9.737], [10.728, 0.563, 9.737], [8.29, 3.097, 9.737], [5.852, 5.631, 9.737], [-2.438, 9.854, 9.737], [1.463, 1.408, 9.737], [-0.975, 3.941, 9.737], [-3.413, 6.475, 9.737], [0.975, 10.698, 9.737], [4.876, 2.252, 9.737], [2.438, 4.786, 9.737], [0.0, 7.32, 9.737], [1.95, 6.757, 7.0], [5.364, 7.601, 7.0], [2.926, 10.135, 7.0], [6.827, 1.689, 7.0], [4.389, 4.223, 7.0], [-3.901, 8.446, 7.0], [0.0, 0.0, 7.0], [10.24, 2.534, 7.0], [7.802, 5.068, 7.0], [-0.488, 9.29, 7.0], [3.413, 0.845, 7.0], [0.975, 3.378, 7.0], [-1.463, 5.912, 7.0]]}, "structure_after_dft": {"cell_A": [[12.678, 0.0, 0.0], [-6.339, 10.98, 0.0], [0.0, 0.0, 28.909]], "symbols": ["W", "S", "S", "W", "S", "S", "W", "S", "S", "W", "S", "S", "W", "S", "S", "W", "S", "S", "W", "S", "S", "W", "S", "S", "W", "S", "S", "W", "S", "S", "W", "S", "S", "W", "S", "S", "W", "S", "S", "W", "S", "S", "W", "S", "S", "W", "S", "S", "Pb", "Pb", "Pb", "Pb", "Pb", "Pb", "Pb", "Pb", "Pb", "Pb", "Pb", "Pb", "Pb", "Pb", "Pb", "Pb", "Pb", "Pb", "Pb", "Pb", "Pb", "Pb", "Pb", "Pb", "Pb", "Pb", "Pb", "Pb", "Pb", "Pb", "Pb", "Pb", "Pb", "Pb", "Pb", "Pb", "Pb", "Pb", "Pb", "Pb", "Pb", "Pb", "Pb", "Pb", "Pb", "Pb", "Pb", "Pb", "Pb", "Pb", "Pb", "Pb"], "positions_A": [[7.515, 5.949, 20.395], [7.515, 7.778, 21.96], [7.511, 7.779, 18.828], [5.929, 8.693, 20.4], [5.931, 10.523, 21.966], [5.925, 10.524, 18.838], [4.344, 11.44, 20.407], [4.346, 13.273, 21.967], [4.346, 13.268, 18.84], [2.76, 14.187, 20.402], [2.761, 16.018, 21.961], [2.762, 16.013, 18.829], [10.685, 5.952, 20.396], [10.683, 7.781, 21.959], [10.683, 7.781, 18.825], [9.098, 8.694, 20.395], [9.099, 10.524, 21.96], [9.095, 10.525, 18.828], [7.513, 11.439, 20.4], [7.516, 13.271, 21.961], [7.512, 13.268, 18.831], [5.931, 14.187, 20.401], [5.931, 16.019, 21.96], [5.931, 16.015, 18.828], [13.854, 5.953, 20.395], [13.85, 7.781, 21.961], [13.853, 7.785, 18.829], [12.266, 8.697, 20.396], [12.264, 10.526, 21.961], [12.268, 10.529, 18.83], [10.681, 11.441, 20.395], [10.682, 13.271, 21.958], [10.682, 13.271, 18.825], [9.098, 14.186, 20.394], [9.099, 16.016, 21.957], [9.098, 16.016, 18.825], [17.022, 5.95, 20.394], [17.022, 7.777, 21.962], [17.02, 7.783, 18.832], [15.436, 8.696, 20.402], [15.435, 10.525, 21.967], [15.437, 10.528, 18.841], [13.85, 11.442, 20.402], [13.85, 13.274, 21.963], [13.856, 13.271, 18.834], [12.267, 14.186, 20.395], [12.268, 16.015, 21.958], [12.268, 16.015, 18.825], [0.0, -0.002, 15.455], [3.403, 0.842, 15.456], [0.976, 3.388, 15.466], [-1.456, 5.921, 15.458], [-3.9, 8.44, 15.459], [6.821, 1.685, 15.465], [4.391, 4.222, 15.479], [1.954, 6.766, 15.456], [-0.495, 9.294, 15.457], [10.244, 2.538, 15.453], [7.812, 5.062, 15.456], [5.374, 7.596, 15.459], [2.924, 10.136, 15.456], [4.876, 9.572, 12.702], [-4.389, 10.417, 12.702], [-0.488, 1.971, 12.702], [9.752, 4.504, 12.702], [7.314, 7.038, 12.702], [5.364, 0.282, 12.702], [2.926, 2.815, 12.702], [0.488, 5.349, 12.702], [-1.95, 7.883, 12.702], [8.777, 1.126, 12.702], [6.339, 3.66, 12.702], [3.901, 6.194, 12.702], [1.463, 8.727, 12.702], [3.413, 8.164, 9.74], [6.827, 9.009, 9.74], [10.728, 0.563, 9.74], [8.29, 3.097, 9.74], [5.852, 5.631, 9.74], [-2.438, 9.854, 9.74], [1.463, 1.408, 9.74], [-0.975, 3.941, 9.74], [-3.413, 6.475, 9.74], [0.975, 10.698, 9.74], [4.876, 2.252, 9.74], [2.438, 4.786, 9.74], [0.0, 7.32, 9.74], [1.95, 6.757, 6.998], [5.364, 7.601, 6.998], [2.926, 10.135, 6.998], [6.827, 1.689, 6.998], [4.389, 4.223, 6.998], [-3.901, 8.446, 6.998], [0.0, 0.0, 6.998], [10.24, 2.534, 6.998], [7.802, 5.068, 6.998], [-0.488, 9.29, 6.998], [3.413, 0.845, 6.998], [0.975, 3.378, 6.998], [-1.463, 5.912, 6.998]]}}, {"contact_thickness": "5 planes", "contact_strains": [0.0038, 0.0038], "area_A2": 139.2, "weight": 0.5, "values": {"electron_barrier_eV": 0.322, "hole_barrier_eV": 1.744, "work_function_of_slab_underside_eV": 3.686, "vacuum_level_change_on_adding_sheet_eV": 0.489, "rigid_work_of_separation_J_per_m2": 0.429, "spacing_between_outer_planes_A": 3.278}, "largest_force_eV_per_A": 0.032, "structure_from_learned_potential": {"cell_A": [[12.678, 0.0, 0.0], [-6.339, 10.98, 0.0], [0.0, 0.0, 31.701]], "symbols": ["W", "S", "S", "W", "S", "S", "W", "S", "S", "W", "S", "S", "W", "S", "S", "W", "S", "S", "W", "S", "S", "W", "S", "S", "W", "S", "S", "W", "S", "S", "W", "S", "S", "W", "S", "S", "W", "S", "S", "W", "S", "S", "W", "S", "S", "W", "S", "S", "Pb", "Pb", "Pb", "Pb", "Pb", "Pb", "Pb", "Pb", "Pb", "Pb", "Pb", "Pb", "Pb", "Pb", "Pb", "Pb", "Pb", "Pb", "Pb", "Pb", "Pb", "Pb", "Pb", "Pb", "Pb", "Pb", "Pb", "Pb", "Pb", "Pb", "Pb", "Pb", "Pb", "Pb", "Pb", "Pb", "Pb", "Pb", "Pb", "Pb", "Pb", "Pb", "Pb", "Pb", "Pb", "Pb", "Pb", "Pb", "Pb", "Pb", "Pb", "Pb", "Pb", "Pb", "Pb", "Pb", "Pb", "Pb", "Pb", "Pb", "Pb", "Pb", "Pb", "Pb", "Pb"], "positions_A": [[4.569, 7.149, 23.135], [4.569, 8.979, 24.7], [4.567, 8.979, 21.573], [2.983, 9.893, 23.138], [2.982, 11.724, 24.701], [2.982, 11.721, 21.574], [1.399, 12.639, 23.135], [1.397, 14.469, 24.699], [1.4, 14.468, 21.572], [-0.184, 15.385, 23.132], [-0.186, 17.214, 24.698], [-0.184, 17.216, 21.571], [7.739, 7.148, 23.134], [7.739, 8.979, 24.698], [7.739, 8.976, 21.573], [6.152, 9.892, 23.133], [6.152, 11.724, 24.698], [6.149, 11.722, 21.575], [4.566, 12.639, 23.134], [4.567, 14.468, 24.698], [4.563, 14.467, 21.572], [2.981, 15.384, 23.135], [2.984, 17.214, 24.698], [2.984, 17.212, 21.573], [10.907, 7.147, 23.134], [10.908, 8.977, 24.698], [10.912, 8.976, 21.57], [9.324, 9.89, 23.132], [9.323, 11.723, 24.695], [9.324, 11.72, 21.576], [7.736, 12.638, 23.131], [7.737, 14.469, 24.694], [7.738, 14.469, 21.576], [6.151, 15.384, 23.13], [6.153, 17.212, 24.698], [6.154, 17.214, 21.57], [14.076, 7.149, 23.135], [14.076, 8.978, 24.701], [14.08, 8.978, 21.575], [12.493, 9.892, 23.136], [12.491, 11.724, 24.699], [12.496, 11.721, 21.573], [10.909, 12.637, 23.131], [10.907, 14.469, 24.696], [10.911, 14.469, 21.574], [9.324, 15.385, 23.131], [9.323, 17.213, 24.699], [9.324, 17.216, 21.573], [0.001, 0.02, 18.4], [3.406, 0.812, 18.413], [1.007, 3.383, 18.422], [-1.429, 5.912, 18.397], [-3.925, 8.434, 18.412], [6.815, 1.634, 18.386], [4.409, 4.172, 18.416], [2.008, 6.734, 18.391], [-0.489, 9.238, 18.389], [10.257, 2.539, 18.386], [7.815, 5.02, 18.394], [5.385, 7.594, 18.377], [2.932, 10.14, 18.38], [4.876, 9.572, 15.587], [-4.389, 10.417, 15.587], [-0.488, 1.971, 15.587], [9.752, 4.504, 15.587], [7.314, 7.038, 15.587], [5.364, 0.282, 15.587], [2.926, 2.815, 15.587], [0.488, 5.349, 15.587], [-1.95, 7.883, 15.587], [8.777, 1.126, 15.587], [6.339, 3.66, 15.587], [3.901, 6.194, 15.587], [1.463, 8.727, 15.587], [3.413, 8.164, 12.692], [6.827, 9.009, 12.692], [10.728, 0.563, 12.692], [8.29, 3.097, 12.692], [5.852, 5.631, 12.692], [-2.438, 9.854, 12.692], [1.463, 1.408, 12.692], [-0.975, 3.941, 12.692], [-3.413, 6.475, 12.692], [0.975, 10.698, 12.692], [4.876, 2.252, 12.692], [2.438, 4.786, 12.692], [0.0, 7.32, 12.692], [1.95, 6.757, 9.744], [5.364, 7.601, 9.744], [2.926, 10.135, 9.744], [6.827, 1.689, 9.744], [4.389, 4.223, 9.744], [-3.901, 8.446, 9.744], [0.0, 0.0, 9.744], [10.24, 2.534, 9.744], [7.802, 5.068, 9.744], [-0.488, 9.29, 9.744], [3.413, 0.845, 9.744], [0.975, 3.378, 9.744], [-1.463, 5.912, 9.744], [0.488, 5.349, 7.0], [3.901, 6.194, 7.0], [1.463, 8.727, 7.0], [5.364, 0.282, 7.0], [2.926, 2.815, 7.0], [7.314, 7.038, 7.0], [4.876, 9.572, 7.0], [8.777, 1.126, 7.0], [6.339, 3.66, 7.0], [-1.95, 7.883, 7.0], [-4.389, 10.417, 7.0], [-0.488, 1.971, 7.0], [9.752, 4.504, 7.0]]}, "structure_after_dft": {"cell_A": [[12.678, 0.0, 0.0], [-6.339, 10.98, 0.0], [0.0, 0.0, 31.701]], "symbols": ["W", "S", "S", "W", "S", "S", "W", "S", "S", "W", "S", "S", "W", "S", "S", "W", "S", "S", "W", "S", "S", "W", "S", "S", "W", "S", "S", "W", "S", "S", "W", "S", "S", "W", "S", "S", "W", "S", "S", "W", "S", "S", "W", "S", "S", "W", "S", "S", "Pb", "Pb", "Pb", "Pb", "Pb", "Pb", "Pb", "Pb", "Pb", "Pb", "Pb", "Pb", "Pb", "Pb", "Pb", "Pb", "Pb", "Pb", "Pb", "Pb", "Pb", "Pb", "Pb", "Pb", "Pb", "Pb", "Pb", "Pb", "Pb", "Pb", "Pb", "Pb", "Pb", "Pb", "Pb", "Pb", "Pb", "Pb", "Pb", "Pb", "Pb", "Pb", "Pb", "Pb", "Pb", "Pb", "Pb", "Pb", "Pb", "Pb", "Pb", "Pb", "Pb", "Pb", "Pb", "Pb", "Pb", "Pb", "Pb", "Pb", "Pb", "Pb", "Pb", "Pb", "Pb"], "positions_A": [[4.573, 7.153, 23.105], [4.569, 8.982, 24.669], [4.572, 8.984, 21.536], [2.985, 9.897, 23.104], [2.983, 11.726, 24.669], [2.985, 11.728, 21.535], [1.4, 12.64, 23.104], [1.402, 14.471, 24.667], [1.4, 14.47, 21.533], [-0.182, 15.386, 23.105], [-0.181, 17.217, 24.667], [-0.183, 17.215, 21.534], [7.74, 7.151, 23.102], [7.738, 8.978, 24.671], [7.738, 8.985, 21.539], [6.153, 9.898, 23.108], [6.15, 11.726, 24.676], [6.156, 11.731, 21.548], [4.568, 12.643, 23.108], [4.567, 14.474, 24.67], [4.573, 14.473, 21.539], [2.985, 15.386, 23.102], [2.985, 17.216, 24.665], [2.986, 17.216, 21.531], [10.91, 7.15, 23.103], [10.911, 8.977, 24.67], [10.907, 8.981, 21.538], [9.324, 9.893, 23.111], [9.325, 11.722, 24.679], [9.321, 11.726, 21.554], [7.739, 12.641, 23.118], [7.74, 14.475, 24.679], [7.743, 14.47, 21.554], [6.155, 15.388, 23.11], [6.156, 17.219, 24.67], [6.159, 17.215, 21.538], [14.082, 7.152, 23.106], [14.081, 8.981, 24.669], [14.079, 8.98, 21.534], [12.495, 9.893, 23.106], [12.497, 11.722, 24.672], [12.49, 11.724, 21.54], [10.91, 12.638, 23.114], [10.915, 14.471, 24.675], [10.909, 14.466, 21.548], [9.328, 15.388, 23.115], [9.328, 17.22, 24.672], [9.329, 17.213, 21.541], [-0.008, 0.004, 18.254], [3.412, 0.833, 18.257], [0.985, 3.382, 18.266], [-1.452, 5.905, 18.269], [-3.898, 8.436, 18.267], [6.822, 1.681, 18.257], [4.404, 4.221, 18.271], [1.965, 6.762, 18.254], [-0.484, 9.276, 18.256], [10.234, 2.54, 18.26], [7.804, 5.068, 18.276], [5.37, 7.61, 18.257], [2.921, 10.14, 18.26], [4.876, 9.572, 15.548], [-4.389, 10.417, 15.548], [-0.488, 1.971, 15.548], [9.752, 4.504, 15.548], [7.314, 7.038, 15.548], [5.364, 0.282, 15.548], [2.926, 2.815, 15.548], [0.488, 5.349, 15.548], [-1.95, 7.883, 15.548], [8.777, 1.126, 15.548], [6.339, 3.66, 15.548], [3.901, 6.194, 15.548], [1.463, 8.727, 15.548], [3.413, 8.164, 12.721], [6.827, 9.009, 12.721], [10.728, 0.563, 12.721], [8.29, 3.097, 12.721], [5.852, 5.631, 12.721], [-2.438, 9.854, 12.721], [1.463, 1.408, 12.721], [-0.975, 3.941, 12.721], [-3.413, 6.475, 12.721], [0.975, 10.698, 12.721], [4.876, 2.252, 12.721], [2.438, 4.786, 12.721], [0.0, 7.32, 12.721], [1.95, 6.757, 9.843], [5.364, 7.601, 9.843], [2.926, 10.135, 9.843], [6.827, 1.689, 9.843], [4.389, 4.223, 9.843], [-3.901, 8.446, 9.843], [0.0, 0.0, 9.843], [10.24, 2.534, 9.843], [7.802, 5.068, 9.843], [-0.488, 9.29, 9.843], [3.413, 0.845, 9.843], [0.975, 3.378, 9.843], [-1.463, 5.912, 9.843], [0.488, 5.349, 7.16], [3.901, 6.194, 7.16], [1.463, 8.727, 7.16], [5.364, 0.282, 7.16], [2.926, 2.815, 7.16], [7.314, 7.038, 7.16], [4.876, 9.572, 7.16], [8.777, 1.126, 7.16], [6.339, 3.66, 7.16], [-1.95, 7.883, 7.16], [-4.389, 10.417, 7.16], [-0.488, 1.971, 7.16], [9.752, 4.504, 7.16]]}}], "run_times": ["starting structure from the learned potential PET-MAD, 2 runs (100 to 113 atoms): 43 to 45 s each on 16 vCPUs (AMD EPYC).", "r²SCAN+rVV10 relaxation in our DFT code, 2 runs (100 to 113 atoms): 333 to 425 s each on 60 vCPUs (AMD EPYC, Intel Xeon).", "r²SCAN+rVV10 single point in our DFT code, 2 runs (100 to 113 atoms): 141 to 156 s each on 60 vCPUs (AMD EPYC).", "r²SCAN+rVV10 single points on the whole and its two parts in our DFT code (100 atoms): 82 s on 60 vCPUs (AMD EPYC).", "r²SCAN+rVV10 single points on the whole and its two parts in our DFT code (113 atoms): 148 s on 60 vCPUs (AMD EPYC)."]}